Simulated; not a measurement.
{"formula": "SrScPd2", "space_group": "P4/mmm", "property": "Bader charges", "method": {"name": "r²SCAN, with Bader's analysis of the density", "program": "our DFT code", "known_error": "In our tests on over 100 crystals, our DFT code's and VASP's mean charges of an element differed by 0.01 e in the median, and by about 0.3 e at most, in perchlorates, where our DFT code's match a calculation with all the electrons."}, "notes": ["A Bader charge is not an oxidation state: in a salt it's usually smaller, and in an alloy it also counts how the atoms share the space.", "Our own script averages the atoms' charges, and gives any maximum of the density on a bond between two like atoms of a non-metal or metalloid to those atoms.", "Electrons between the atoms, as in an electride, count as an atom's unless the density has a maximum there."], "values": {"mean_charges_e": {"Sr": 1.25, "Sc": 1.61, "Pd": -1.43}, "mean_basin_volumes_Å3": {"Sr": 19.0, "Sc": 11.1, "Pd": 27.7}}, "structure": {"cell": {"a": 3.428, "c": 7.27}, "sites": [["Sr", "1a", 0, 0, 0], ["Sc", "1b", 0, 0, 0.5], ["Pd", "2h", 0.5, 0.5, 0.3013]], "relaxed_in": "r²SCAN", "starting_structure": "a calculated one from the Alexandria database"}, "ground_state": {"method": "r²SCAN", "program": "our DFT code", "energy_above_hull_meV_per_atom": 39, "magnetic_order": "none"}, "run_times": {"this_property": ["Our DFT code, r²SCAN single point with Bader charges (4 atoms, 2,352 k-points): 15 s on 4 vCPUs (AMD EPYC)."]}}